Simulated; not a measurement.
{"formula": "Ti2Pd4In3", "space_group": "C2/m", "property": "relaxed structure and formation energy", "method": {"name": "r²SCAN", "program": "dft", "known_error": "On alloys and other crystals with few anions or none in our tests, it missed measured formation enthalpies by 0.05 eV per atom and volumes by 1.5% on average. Its competing phases and elements may have used any of our builds. Put on one zero, their energies agreed within 0.13 meV per atom in nine of ten, but about one magnetic run in fifty ended in another state."}, "notes": ["A learned potential took the relaxation's first steps, and DFT finished it. No distortion of lower symmetry was looked for, except any that an order of spins or orbitals brings, so the crystal may be unstable against one.", "The hull is built from a list of measured and predicted phases of these elements, in the same method. Most of those were relaxed by a learned potential and then loosely by DFT, which in a few left the potential's cell as it was.", "In our tests the cohesive energies of 22 transition metals missed by 0.4 eV per atom on average, and a compound carries its elements' errors in proportion.", "The states at the Fermi level are averaged over about 0.1 eV.", "A label such as Ti1 counts that element's sites, in the structure's order.", "The formation energy is relative to ω-Ti (lower in r²SCAN than its usual form), fcc Pd (ferromagnetic in r²SCAN, unlike the real metal; the moments lower that metal by about 10 meV per Pd atom) and tetragonal In.", "Our list of phases has no other structure of this formula, so none was compared.", "r²SCAN can give a metal moments that are too large, or that the real one lacks, and can choose the wrong order."], "structure": {"cell": {"a": 18.944, "b": 4.522, "c": 7.876, "beta": 112.81}, "sites": [["Ti", "4i", 0.1007, 0, 0.7666], ["Ti", "4i", 0.389, 0, 0.7401], ["Pd", "4i", 0.0611, 0, 0.3807], ["Pd", "4i", 0.1831, 0, 0.1929], ["Pd", "4i", 0.3498, 0, 0.3731], ["Pd", "4i", 0.4599, 0, 0.1322], ["In", "2a", 0, 0, 0], ["In", "2d", 0, 0.5, 0.5], ["In", "4i", 0.2178, 0, 0.5721], ["In", "4i", 0.3003, 0, 0.9961]], "relaxed_in": "r²SCAN", "before_relaxation": {"source": "a calculated one from the Alexandria database", "space_group": "P-3m1", "cell": {"a": 4.615, "c": 8.556}, "sites": [["Ti", "2d", "1/3", "2/3", 0.2127], ["Pd", "2c", 0, 0, 0.3291], ["Pd", "2d", "1/3", "2/3", 0.8989], ["In", "1a", 0, 0, 0], ["In", "2d", "1/3", "2/3", 0.5784]]}}, "values": {"formation_energy_eV_per_atom": -0.498, "energy_above_hull_meV_per_atom": 84, "cohesive_energy_eV_per_atom": 4.16, "band_gap_eV": 0.0, "states_at_fermi_level_per_eV_per_atom": 0.63, "unenhanced_sommerfeld_coefficient_mJ_per_K2_per_mol_of_atoms": 1.48, "density_g_per_cm3": 9.25, "volume_Å3_per_atom": 17.28, "magnetic_order": "ferromagnetic", "kind_of_order_is_decided_in_this_method": true, "net_moment_μB_per_formula_unit": 1.02, "dimensions_of_bonding": 3, "is_polar": false, "nearest_neighbours_Å": {"Pd–In": 2.62, "Ti–Pd": 2.64}, "neighbours": {"Ti1": "7 Pd at 2.79 to 3.11 Å and 7 In at 3.07 to 3.50 Å", "Ti2": "7 Pd at 2.64 to 2.85 Å and 4 In (1 at 2.99, 1 at 3.08 and 2 at 3.22 Å)", "Pd1": "4 Ti (2 at 2.76, 1 at 2.82 and 1 at 2.83 Å), 4 In (2 at 2.76 and 2 at 2.86 Å) and 5 Pd (2 at 3.03, 2 at 3.12 and 1 at 3.19 Å)", "Pd2": "7 In at 2.79 to 3.20 Å, 3 Ti (2 at 2.80 and 1 at 3.11 Å) and 2 Pd at 2.92 and 3.19 Å [distorted anticuboctahedron]", "Pd3": "4 In (1 at 2.62, 2 at 2.71 and 1 at 2.75 Å), 3 Ti (1 at 2.69 and 2 at 2.83 Å) and 3 Pd (1 at 2.92 and 2 at 3.03 Å)", "Pd4": "4 Ti (1 at 2.64, 2 at 2.79 and 1 at 2.85 Å), 4 In (1 at 2.70, 2 at 2.72 and 1 at 2.79 Å) and 3 Pd (1 at 3.02 and 2 at 3.12 Å)", "In1": "8 Pd (4 at 2.72, 2 at 2.76 and 2 at 3.20 Å) and 6 Ti (2 at 3.12 and 4 at 3.22 Å)", "In2": "8 Pd (2 at 2.62, 2 at 2.70 and 4 at 2.86 Å) and 4 Ti at 3.17 Å", "In3": "6 Pd at 2.71 to 3.06 Å, 2 Ti at 2.99 and 3.15 Å and 3 In (2 at 2.99 and 1 at 3.09 Å)", "In4": "5 Pd (1 at 2.75, 3 at 2.79 and 1 at 3.16 Å), 3 In (2 at 2.97 and 1 at 3.09 Å) and 4 Ti (2 at 3.07, 1 at 3.08 and 1 at 3.50 Å)"}, "lowest_mixture_of_other_formulas": [{"formula": "Pd2TiIn", "space_group": "Fm-3m", "share_of_atoms": 0.667, "formation_energy_eV_per_atom": -0.619, "structure_is_from": "the Materials Project"}, {"formula": "Pd2In3", "space_group": "P-3m1", "share_of_atoms": 0.185, "formation_energy_eV_per_atom": -0.556, "structure_is_from": "the Materials Project"}, {"formula": "Ti3Pd2In3", "space_group": "P-62m", "share_of_atoms": 0.148, "formation_energy_eV_per_atom": -0.451, "structure_is_from": "OQMD"}], "energy_above_that_mixture_meV_per_atom": 84}, "notes_on_the_results": {"notes": ["The crystal's relaxation began in space group P-3m1 with 9 atoms in the primitive cell, and didn't keep that symmetry."]}, "run_times": {"relaxation_and_ground_state": ["The learned potential PET-MAD, first guess at the structure, which DFT may not use (9 atoms): 10 s on 4 vCPUs (AMD EPYC).", "r²SCAN single point, 5 runs (9 atoms): from 7 s (243 k-points, light settings) to 26 s (243 k-points, spin-polarised, light settings) on 4 vCPUs, summing to 67 s.", "r²SCAN single point, 11 runs (spin-polarised): from 12 s (18 atoms, 128 k-points, light settings) to 2.1 min (36 atoms, 288 k-points) on 16 vCPUs, summing to 7.0 min.", "r²SCAN relaxation, 2 runs (spin-polarised): 13 s (9 atoms, 320 k-points, 6 steps) and 7.0 min (36 atoms, 288 k-points, 11 steps) on 16 vCPUs (AMD EPYC).", "r²SCAN single point (18 atoms, 128 k-points, spin-polarised, light settings): 54 s on 16 vCPUs (AMD EPYC).", "r²SCAN single point, 4 runs (36 atoms, 288 k-points, spin-polarised): 2.5 to 6.9 min each on 16 vCPUs (Intel Xeon), summing to 20 min.", "r²SCAN single point (18 atoms, 405 k-points, spin-polarised): 5.3 min on 4 vCPUs (Intel Xeon).", "r²SCAN relaxation, 3 runs (36 atoms, 80 k-points, spin-polarised): from 2.0 min to 8.0 min (both of those: 4 steps) on 16 vCPUs (Intel Xeon), summing to 13 min.", "r²SCAN single point with band energies (18 atoms, 405 k-points, bands at 214 k-points, spin-polarised): 2.8 min on 16 vCPUs (Intel Xeon).", "Together these used 14 vCPU-hours."]}}